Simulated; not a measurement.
{"formula": "ScZr2Ga", "space_group": "P4/mmm", "property": "orbital make-up of the electronic states", "method": {"name": "r²SCAN, with Löwdin's projections of the states", "program": "our DFT code", "known_error": "In our tests on 61 crystals, our DFT code and VASP agreed within 0.05 eV on a centre and 1 point on a share nine times in ten, but another choice of orbitals often changes a share by 10 to 60% of itself, and typically moves a centre by 0.1 eV, or by 0.3 for an early metal's d and 0.7 for a metal's p."}, "notes": ["Our DFT code projects the states on free atoms' orbitals, made orthogonal by Löwdin's method, and our own script averages over energy, so counts and shares are approximate.", "A shell's centre is the mean energy of the middle 80% of its filled states, over all its element's atoms, and its marks are the means around their 10% and 90% points. Its count includes its share of the bonds, so a formally empty shell has one too.", "Energies are from the Fermi level, and states are counted down to −17 eV. A shell may have gaps between its marks, so its centre is a mean and needn't be a level. Weight in a distant band can pull a mark far out, and the centre too.", "Densities of states are of both spins, and are converged to about 5%, except beside narrow peaks and in dips. Those at the Fermi level are averaged over about 0.1 eV, so beside a steep edge they take in its tail.", "The rest of the states lies in shells that aren't named, such as most elements' outer s, or in no orbital, as between the atoms. Most metals' empty p shells aren't projected on, so their neighbours' counts and shares take in part of that weight.", "The d shell of Sc is wide enough to take in part of the neighbours' states, so its weight in the filled states and at the Fermi level can be too high."], "caution": "The crystal's structure or ground state is in some doubt; see the notes after the results.", "values": {"filled_shells": {"Sc 3d": {"electrons_per_atom": 1.8, "centre_eV": -1.34, "lower_mark_eV": -3.7, "upper_mark_eV": -0.2}, "Zr 4d": {"electrons_per_atom": 3.2, "centre_eV": -1.42, "lower_mark_eV": -3.6, "upper_mark_eV": -0.3}, "Ga 4s": {"electrons_per_atom": 1.2, "centre_eV": -6.71, "lower_mark_eV": -7.4, "upper_mark_eV": -5.1}, "Ga 4p": {"electrons_per_atom": 2.6, "centre_eV": -2.25, "lower_mark_eV": -3.7, "upper_mark_eV": -1.1}}, "states_at_the_fermi_level_per_eV_per_atom": 0.97, "mean_states_per_eV_per_atom_in_ranges_from_the_fermi_level": {"−1.5 to 0 eV": 0.9, "−0.3 to 0 eV": 0.83, "0 to 0.3 eV": 0.93, "0 to 1.5 eV": 0.99}, "shares_at_the_fermi_level_percent": {"Zr 4d": 61, "Sc 3d": 26, "Ga 4p": 4, "the rest": 9}, "states_at_the_fermi_level_per_eV_per_atom_of_its_element": {"Sc 3d": 1.0, "Zr 4d": 1.18, "Ga 4s": 0.009, "Ga 4p": 0.16}}, "structure": {"cell": {"a": 4.332, "c": 4.361}, "sites": [["Sc", "1a", 0, 0, 0], ["Zr", "2e", 0, 0.5, 0.5], ["Ga", "1c", 0.5, 0.5, 0]], "relaxed_in": "r²SCAN", "starting_structure": "a calculated one from the Alexandria database"}, "ground_state": {"method": "r²SCAN", "program": "our DFT code", "energy_above_hull_meV_per_atom": 83, "magnetic_order": "antiferromagnetic", "kind_of_order_is_decided_in_this_method": false}, "notes_on_the_results": {"notes": ["Within 1.5 eV of the Fermi level the density of states, per eV and atom and averaged over about 0.1 eV, is highest (1.52) at +1.05 eV. It stays above half of that from +0.48 to +1.33 eV. Within 1.5 eV of the Fermi level it is lowest (0.33) at the upper end of that range.", "The remaining notes are on the crystal's structure and ground state.", "The magnetic order is undecided, since the lowest states are too close to rank with confidence. DFT often gives a metal weak moments that the real one lacks, so this one's may not be real."]}, "run_times": {"this_property": ["Our DFT code, r²SCAN single point with density of states (8 atoms, 256 k-points, 1,800-point k-mesh for the density of states, spin-polarised): 20 s on 16 vCPUs (AMD EPYC)."]}}